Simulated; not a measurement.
{"molecule": "Ti(OiPr)2", "what": "How diisopropoxotitanium ionises, takes up an electron and breaks into ions, in the gas", "formula": "C6H14O2Ti", "ligands": {"OiPr": "isopropoxo"}, "about": "Each species is calculated as one molecule in vacuum, in its lowest form found. Molecules are chosen to fill series, and some have never been made.", "series": ["The ions of M(OiPr)2, in the gas", "The ions of TiX2, in the gas", "The ions of Ti(OiPr)ₙ, in the gas", "Ions by the loss of OiPr from M(OiPr)2, in the gas", "Ions by the loss of X from TiX2, in the gas", "Ions by the loss of OiPr from Ti(OiPr)ₙ, in the gas"], "method": {"program": "PySCF 2.15.1, with density fitting. Our own code converges most of its orbitals, by direct minimisation, moves the atoms, and does some of its sums in a faster order.", "structures": "Relaxed in ωB97X-D3(BJ) and def2-TZVP (def2-SVP on C and H past 12 atoms), with core potentials beyond Kr, and with diffuse s and p functions for an anion. Differences of its forces gave the harmonic vibrations. Hirshfeld's charges and spins rest on spherical, spin-restricted Hartree–Fock atoms in their ground configurations, with fractional fillings.", "search": "A neutral's shapes, conformers and spins were searched with the learned potential OrbMol-v2, and then with DFT. Each ion was relaxed in its likely spins, first in def2-SVP, from the neutral's structure, from forms that the potential proposed and, with up to 8 atoms, from stretched and bent ones. It's the lowest form that any start reached, even if its bonds changed. Other isomers weren't searched for, and may lie lower.", "energies": "Differences of single points on those structures, with all electrons and scalar relativity (X2C), in x2c-TZVPPall with diffuse s, p and d functions (on H, x2c-TZVPall with a diffuse s). Each electronic state is the lowest found in ωB97X-D3(BJ), and the other methods start from it. Open shells are unrestricted, and so is a singlet where that was found to lower it. The main method is ωB97M-V, whose VV10 term is added after convergence, and B2GP-PLYP is a double hybrid. Each species has the spin that is lowest in ωB97M-V, unless all three other functionals put another lower. PBE0, and r²SCAN more so, tend to spread a hole or an extra electron too widely, which makes such ions too stable. An anion counts only if it holds its electron, in ωB97M-V and at its own structure, since the energy of one that doesn't depends on the basis.", "shared_terms": "Every method's value includes the same spin–orbit shift, from two-component X2C with Boettger's screening, in a split-valence basis, with 30% exact and 70% non-collinear Slater exchange, whose spin part is scaled where a transition metal's spin would otherwise change. In tests that scaling itself lowered a state by up to 0.14 eV (2% of an ionisation energy), and which states had it isn't recorded. The shift can also miss much of a degenerate level's lowering, which matters most in small radicals of heavy metals. Adiabatic values and thresholds are for 0 K, with the same unscaled zero-point energies. Vertical ones have none. An affinity is positive where the anion lies below the neutral.", "neutrals_whose_search_was_refined_in_PBE0-D3(BJ)_in_dft": ["Ti(OiPr)2", "OiPr"]}, "checks_against_measurements": ["On 24 measured vertical ionisation energies of transition metals' compounds (d⁰ and d¹⁰ halides and oxides, metallocenes and two carbonyls), ωB97M-V is off by a mean of 0.22 eV (2.3%), which passes the limit of 5% that was set beforehand, as do its trends. It had no case like this one, so this counts as unchecked.", "On 23 measured adiabatic ionisation energies of transition metals' compounds (small oxides, carbonyls, Cp compounds and three monofluorides), ωB97M-V is off by a mean of 0.22 eV (2.9%), which passes the limit of 5% that was set beforehand, as do its trends. It had no case like this one, so this counts as unchecked.", "On 36 measured adiabatic electron affinities of transition metals' compounds (mostly oxides and carbonyls, with only two halides), ωB97M-V is off by a mean of 0.20 eV (9.8%), which passes the limit of 12% that was set beforehand, as do its trends. It had no case like this one, so this counts as unchecked.", "On 14 measured vertical detachment energies (two thirds of them of metal halides' closed-shell anions), ωB97M-V is off by a mean of 0.13 eV (2.7%), but that is too few to judge. It gave no value for 1 more. Its mean signed error is -2.0%, and its largest is 0.22 eV. Its differences between related molecules are 17% off, and 5 of the 5 that are clearly not zero have the right sign. The other methods' mean errors are PBE0-D3(BJ) 11.1% on 14, r²SCAN-D4 15.0% on 14, B2GP-PLYP-D3(BJ) 5.4% on 14, CCSD(T) 1.2% on 14.", "On 16 measured thresholds of dissociative ionisation (of halomethanes, three hydrides and three carbonyls), ωB97M-V is off by a mean of 0.25 eV (2.1%), which passes the limit of 3% that was set beforehand, as do its trends. It had no case like this one, so this counts as unchecked.", "Vertical affinities and the other thresholds have no check of their own."], "check_of_the_search": "120 of these molecules, of up to 25 atoms, were drawn at random and calculated again from other starts, with twice the search. Of 63 main-group ones, 59 kept their ionisation energies and adiabatic affinity within 0.05 eV (about 0.5% of an ionisation energy), and in 1 a value changed by over 0.2 eV or only one search found the ion. Of 57 with a transition metal, 54 kept their ionisation energies and adiabatic affinity within 0.05 eV (about 0.5% of an ionisation energy), and in none a value changed by over 0.2 eV or only one search found the ion.", "check_in_a_second_code": "Psi4 1.11 repeated ωB97M-V's single points for 56 small molecules drawn at random, from its own first guess and with no search for the electronic state. Of 99 adiabatic ionisation energies and affinities, 88 agree within 0.02 eV (about 0.2% of an ionisation energy, or 1% of an affinity), and 9 differ by over 0.1 eV. In 8 of those Psi4's total energies are the higher, as they would be if it stopped in a higher state. The median difference is 0.3 meV. ", "doubts": ["Some of these results are doubtful; see the notes after them."], "ionisation": {"vertical_ionisation_energy": {"eV": {"ωB97M-V": 6.37, "PBE0-D3(BJ)": 6.38, "r²SCAN-D4": 6.38, "B2GP-PLYP-D3(BJ)": 6.33}, "agreement": "They agree on its sign, and span 0.05 eV (1% of ωB97M-V's).", "of_which_eV": {"spin–orbit": 0.0}}, "adiabatic_ionisation_energy": {"eV": {"ωB97M-V": 6.15, "PBE0-D3(BJ)": 6.14, "r²SCAN-D4": 6.06, "B2GP-PLYP-D3(BJ)": 6.12}, "agreement": "They agree on its sign, and span 0.09 eV (1% of ωB97M-V's).", "of_which_eV": {"zero-point": 0.02, "spin–orbit": 0.0}}, "the_ion's_relaxation_from_the_neutral's_structure_in_ωB97M-V_eV": -0.25, "the_orbital_that_is_emptied_in_ωB97M-V": {"percent_on": {"Ti 4s": 51, "Ti 3d": 45}, "rms_radius_Å": 1.6, "without_that_electron_it_is_a": "doublet"}}, "attachment": {"vertical_electron_affinity": {"eV": {"ωB97M-V": 0.54, "PBE0-D3(BJ)": 0.34, "r²SCAN-D4": 0.3, "B2GP-PLYP-D3(BJ)": 0.33}, "agreement": "They agree on its sign, and span 0.24 eV (44% of ωB97M-V's).", "of_which_eV": {"spin–orbit": 0.0}}, "adiabatic_electron_affinity": {"eV": {"ωB97M-V": 0.64, "PBE0-D3(BJ)": 0.41, "r²SCAN-D4": 0.35, "B2GP-PLYP-D3(BJ)": 0.43}, "agreement": "They agree on its sign, and span 0.29 eV (45% of ωB97M-V's).", "of_which_eV": {"zero-point": 0.05, "spin–orbit": 0.0}}, "anion's_vertical_detachment_energy": {"eV": {"ωB97M-V": 0.65, "PBE0-D3(BJ)": 0.42, "r²SCAN-D4": 0.37, "B2GP-PLYP-D3(BJ)": 0.45}, "agreement": "They agree on its sign, and span 0.28 eV (43% of ωB97M-V's).", "of_which_eV": {"spin–orbit": 0.0}}, "the_ion's_relaxation_from_the_neutral's_structure_in_ωB97M-V_eV": -0.05, "the_extra_electron's_orbital_in_the_relaxed_anion_in_ωB97M-V": {"percent_on": {"Ti 4s": 60, "Ti 3d": 31, "beyond the free atoms' filled and partly filled shells": 7}, "rms_radius_Å": 2.4, "without_that_electron_it_is_a": "triplet"}}, "breaking": {"a_threshold_is": "The least energy that an electron has to bring, for two parts at rest in their lowest forms. An ion can appear later than that, since no barrier or rate of breaking is calculated, and attachment happens only at the molecule's resonances, which aren't calculated either. A negative threshold means that the step gives out energy. To break a bond into neutrals or an ion pair, an electron usually has to excite the molecule first, which can take several eV more than the energy given. Only the breaks that are listed were calculated, and another, such as one within a ligand or the loss of H2 or HX, may need less.", "breaks": [{"parts": [{"species": "Ti(OiPr)", "name": "isopropoxotitanium", "spins": {"Ti(OiPr)": "quartet", "Ti(OiPr)⁺": "triplet", "Ti(OiPr)⁻": "triplet"}, "in_ωB97M-V_eV": {"adiabatic ionisation energy": 5.92, "adiabatic electron affinity": 0.8}}, {"species": "OiPr", "name": "isopropoxyl radical", "spins": {"OiPr": "doublet", "OiPr⁺": "singlet", "OiPr⁻": "singlet"}, "in_ωB97M-V_eV": {"adiabatic ionisation energy, to OiPr⁺ (rearranged)": 5.56, "adiabatic electron affinity": 1.72}, "notes": ["OiPr⁺ has 1 stretched or broken C–H bond (1.89 Å) and 1 new O–H contact at a bonding distance (0.98 Å).", "In the search's def2-SVP, the lowest form with the neutral's bonds is a triplet 4.2 eV higher, which may not be a minimum."]}], "thresholds": [{"bond dissociation energy at 0 K": "Ti(OiPr)2 → Ti(OiPr) + OiPr", "eV": {"ωB97M-V": 4.96, "PBE0-D3(BJ)": 4.85, "r²SCAN-D4": 4.9, "B2GP-PLYP-D3(BJ)": 5.21}, "agreement": "They agree on its sign, and span 0.36 eV (7% of ωB97M-V's).", "of_which_eV": {"zero-point": -0.1, "spin–orbit": 0.0}}, {"dissociative ionisation": "e⁻ + Ti(OiPr)2 → Ti(OiPr)⁺ + OiPr + 2 e⁻", "eV": {"ωB97M-V": 10.88, "PBE0-D3(BJ)": 10.81, "r²SCAN-D4": 10.79, "B2GP-PLYP-D3(BJ)": 11.04}, "agreement": "They agree on its sign, and span 0.25 eV (2% of ωB97M-V's).", "of_which_eV": {"zero-point": -0.09, "spin–orbit": 0.0}, "dissociation_energy_of_Ti(OiPr)2⁺_into_these_in_ωB97M-V_eV": 4.73}, {"dissociative ionisation": "e⁻ + Ti(OiPr)2 → Ti(OiPr) + OiPr⁺ (rearranged) + 2 e⁻", "eV": {"ωB97M-V": 10.52, "PBE0-D3(BJ)": 10.5, "r²SCAN-D4": 10.58, "B2GP-PLYP-D3(BJ)": 10.81}, "agreement": "They agree on its sign, and span 0.31 eV (3% of ωB97M-V's).", "of_which_eV": {"zero-point": -0.05, "spin–orbit": 0.0}, "dissociation_energy_of_Ti(OiPr)2⁺_into_these_in_ωB97M-V_eV": 4.37}, {"dissociative attachment": "e⁻ + Ti(OiPr)2 → Ti(OiPr)⁻ + OiPr", "eV": {"ωB97M-V": 4.17, "PBE0-D3(BJ)": 4.23, "r²SCAN-D4": 4.33, "B2GP-PLYP-D3(BJ)": 4.5}, "agreement": "They agree on its sign, and span 0.33 eV (8% of ωB97M-V's).", "of_which_eV": {"zero-point": -0.13, "spin–orbit": 0.0}, "dissociation_energy_of_Ti(OiPr)2⁻_into_these_in_ωB97M-V_eV": 4.81}, {"dissociative attachment": "e⁻ + Ti(OiPr)2 → Ti(OiPr) + OiPr⁻", "eV": {"ωB97M-V": 3.24, "PBE0-D3(BJ)": 3.22, "r²SCAN-D4": 3.23, "B2GP-PLYP-D3(BJ)": 3.44}, "agreement": "They agree on its sign, and span 0.22 eV (7% of ωB97M-V's).", "of_which_eV": {"zero-point": -0.16, "spin–orbit": 0.0}, "dissociation_energy_of_Ti(OiPr)2⁻_into_these_in_ωB97M-V_eV": 3.88}, {"ion pair": "e⁻ + Ti(OiPr)2 → Ti(OiPr)⁺ + OiPr⁻ + e⁻", "eV": {"ωB97M-V": 9.16, "PBE0-D3(BJ)": 9.18, "r²SCAN-D4": 9.12, "B2GP-PLYP-D3(BJ)": 9.27}, "agreement": "They agree on its sign, and span 0.15 eV (2% of ωB97M-V's).", "of_which_eV": {"zero-point": -0.14, "spin–orbit": 0.0}}]}], "notes": ["In ωB97M-V the lowest dissociative ionisation here is e⁻ + Ti(OiPr)2 → Ti(OiPr) + OiPr⁺ (rearranged) + 2 e⁻, at 10.52 eV. It's the lowest in the other methods too.", "Of the thresholds given, the lowest whose ion keeps its own bonds is e⁻ + Ti(OiPr)2 → Ti(OiPr)⁺ + OiPr + 2 e⁻, at 10.88 eV.", "In ωB97M-V the lowest dissociative attachment here is e⁻ + Ti(OiPr)2 → Ti(OiPr) + OiPr⁻, at 3.24 eV. It's the lowest in the other methods too."]}, "structures": [{"species": "Ti(OiPr)2", "spin": "triplet", "⟨S²⟩_in_ωB97M-V": 2.0, "spins_relaxed": ["singlet", "triplet"], "electronic_energies_of_other_low_spins_over_this_one_eV": {"singlet": {"ωB97M-V": 0.29, "PBE0-D3(BJ)": 0.43, "r²SCAN-D4": 0.41, "B2GP-PLYP-D3(BJ)": 0.39, "note": "This is a mixture of spins (⟨S²⟩ is 1.00 in ωB97M-V), so the pure singlet's gap may differ much. It's probably about twice as large."}}, "in_ωB97X-D3(BJ)": {"parts": [{"part": "Ti", "count": 1, "Hirshfeld_charge_e": 0.45, "Hirshfeld_spin": 1.95}, {"part": "OiPr", "count": 2, "distances_Å": {"Ti–O": 1.82}, "Hirshfeld_charge_e": -0.23, "Hirshfeld_spin": 0.02}], "angles_degrees": {"O–Ti–O": [165]}, "zero_point_energy_eV": 5.358, "atoms_Å": "Ti 0.000 0.000 0.000; C 2.000 2.852 1.897; C 0.519 2.492 1.965; C 0.097 2.048 3.363; O 0.231 1.479 1.035; H 2.615 1.980 2.174; H 2.274 3.157 0.875; H 2.240 3.680 2.584; H -0.074 3.385 1.686; H -0.972 1.786 3.377; H 0.270 2.847 4.102; H 0.675 1.160 3.669; C 1.453 -3.248 -1.792; C 0.137 -3.036 -1.050; C 0.027 -3.917 0.192; O 0.006 -1.684 -0.690; H 1.556 -4.292 -2.128; H 2.303 -3.008 -1.132; H 1.506 -2.592 -2.675; H -0.697 -3.285 -1.734; H 0.849 -3.691 0.891; H 0.079 -4.985 -0.073; H -0.927 -3.733 0.710"}}, {"species": "Ti(OiPr)2⁺", "spin": "doublet", "⟨S²⟩_in_ωB97M-V": 0.75, "spins_relaxed": ["doublet", "quartet"], "starts_relaxed": {"by the learned potential": 32, "by DFT": 4}, "in_ωB97X-D3(BJ)": {"parts": [{"part": "Ti", "count": 1, "Hirshfeld_charge_e": 0.99, "Hirshfeld_spin": 1.01}, {"part": "OiPr", "count": 2, "distances_Å": {"Ti–O": 1.739}, "Hirshfeld_charge_e": 0.0, "Hirshfeld_spin": 0.0}], "angles_degrees": {"O–Ti–O": [130]}, "zero_point_energy_eV": 5.381, "atoms_Å": "Ti 0.000 0.000 0.000; C 2.106 2.034 2.597; C 0.657 1.584 2.654; C 0.378 0.539 3.721; O 0.296 1.034 1.366; H 2.775 1.173 2.436; H 2.263 2.767 1.791; H 2.386 2.511 3.548; H -0.005 2.455 2.793; H -0.679 0.232 3.709; H 0.600 0.951 4.717; H 1.014 -0.349 3.569; C 1.574 -3.551 -0.735; C 0.340 -3.143 0.052; C 0.445 -3.410 1.544; O 0.113 -1.728 -0.149; H 1.731 -4.636 -0.643; H 2.470 -3.042 -0.346; H 1.459 -3.314 -1.803; H -0.553 -3.640 -0.361; H 1.322 -2.895 1.969; H 0.563 -4.489 1.725; H -0.461 -3.075 2.072"}}, {"species": "Ti(OiPr)2⁻", "spin": "doublet", "⟨S²⟩_in_ωB97M-V": 0.77, "spins_relaxed": ["doublet", "quartet"], "electronic_energies_of_other_low_spins_over_this_one_eV": {"quartet": {"ωB97M-V": 0.7, "PBE0-D3(BJ)": 0.37, "r²SCAN-D4": 0.28, "B2GP-PLYP-D3(BJ)": 0.64}}, "starts_relaxed": {"by the learned potential": 56, "by DFT": 6}, "in_ωB97X-D3(BJ)": {"parts": [{"part": "Ti", "count": 1, "Hirshfeld_charge_e": -0.15, "Hirshfeld_spin": 1.03}, {"part": "OiPr", "count": 2, "distances_Å": {"Ti–O": 1.85}, "Hirshfeld_charge_e": -0.42, "Hirshfeld_spin": -0.02}], "angles_degrees": {"O–Ti–O": [179]}, "zero_point_energy_eV": 5.312, "atoms_Å": "Ti 0.000 0.000 0.000; C 1.519 3.511 1.216; C 0.195 2.822 1.563; C 0.063 2.595 3.072; O 0.078 1.625 0.880; H 2.363 2.872 1.524; H 1.589 3.658 0.126; H 1.611 4.492 1.717; H -0.630 3.501 1.251; H -0.893 2.096 3.293; H 0.109 3.547 3.632; H 0.875 1.935 3.421; C 1.061 -2.975 -2.490; C -0.136 -2.837 -1.543; C -0.180 -3.983 -0.527; O -0.103 -1.616 -0.895; H 1.027 -3.926 -3.051; H 1.999 -2.934 -1.911; H 1.070 -2.138 -3.205; H -1.062 -2.897 -2.159; H 0.731 -3.964 0.094; H -0.252 -4.966 -1.027; H -1.046 -3.857 0.141"}}], "notes_on_the_results": {"doubts": ["In the reference determinant of B2GP-PLYP-D3(BJ), Ti(OiPr)2⁻ is a mixture of spins (⟨S²⟩ is 1.04, against 0.75 for a pure doublet), which makes B2GP-PLYP-D3(BJ) less sure.", "The methods disagree on the spin of Ti(OiPr): the doublet is lower in ωB97M-V, by up to 0.08 eV. The relaxed Ti(OiPr) is taken as the quartet in every method.", "In the reference determinant of B2GP-PLYP-D3(BJ), Ti(OiPr)2⁻ at the neutral's structure is a mixture of spins (⟨S²⟩ is 1.13, against 0.75 for a pure doublet), which makes B2GP-PLYP-D3(BJ) less sure."]}, "run_times": ["ωB97X-D3(BJ) relaxations of a neutral species, with its vibrations, and its single points in four functionals and with spin–orbit coupling, and its ions at that structure, its Hartree–Fock orbitals and its dipole in small fields, in PySCF (23 atoms): 3,161 s on 8 vCPUs (AMD EPYC).", "search over the ions' shapes, conformers and spins, with the learned potential OrbMol-v2, 3 runs (11 to 23 atoms): 62 to 169 s each on 4 vCPUs (AMD EPYC).", "ωB97X-D3(BJ) relaxations of a cation, with its vibrations, and its single points in four functionals and with spin–orbit coupling, in PySCF (23 atoms): 2,398 s on 8 vCPUs (AMD EPYC).", "ωB97X-D3(BJ) relaxations of an anion, with its vibrations, and its single points in four functionals and with spin–orbit coupling, in PySCF (23 atoms): 5,419 s on 8 vCPUs (AMD EPYC).", "search over shapes, conformers and spins, with the learned potential OrbMol-v2 (12 atoms): 40 s on 4 vCPUs (AMD EPYC).", "ωB97X-D3(BJ) relaxations of a neutral species, with its vibrations, and its single points in four functionals and with spin–orbit coupling, and its ions at that structure, its Hartree–Fock orbitals and its dipole in small fields, in PySCF, 2 runs (11 to 12 atoms): 657 to 2,808 s each on 4 vCPUs (AMD EPYC, Intel Xeon).", "ωB97X-D3(BJ) relaxations of a cation, with its vibrations, and its single points in four functionals and with spin–orbit coupling, in PySCF, 2 runs (11 to 12 atoms): 291 to 2,104 s each on 4 vCPUs (AMD EPYC).", "ωB97X-D3(BJ) relaxations of an anion, with its vibrations, and its single points in four functionals and with spin–orbit coupling, in PySCF, 2 runs (11 to 12 atoms): 451 to 3,468 s each on 4 vCPUs (AMD EPYC)."]}